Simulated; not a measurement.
{"material": "Ti₃SiC₂ on GaN(0001)", "family": "contacts to nitride semiconductors", "design": {"semiconductor": "GaN", "face": "(0001)", "contact": "Ti3SiC2"}, "name": "Ti₃SiC₂ on GaN(0001)", "semiconductor": "GaN", "semiconductor_face": "(0001)", "contact": "Ti3SiC2", "contact_structure": "MAX phase", "contact_space_group": "P6_3/mmc", "spin": "none, so any magnetic order is left out", "terminating_element": null, "segregated_element": null, "method": "Periodic cells of alternating semiconductor and contact, each with two interfaces and its own orientation of the contact, which takes the strain. The learned potential PET-MAD chose each cell's endings and arrangement. Our DFT code then relaxed all but the semiconductor's middle in r²SCAN (PAW, 480 eV). A barrier joins r²SCAN's Fermi level to the bulk's HSE06 band edges through the electrostatic potential in that middle, with spin–orbit coupling in the valence edge. It is the named face's, and the interface energy is the mean of that face's and the opposite one's. The interface energy is against the bulk semiconductor and the strained contact, whose strain energy is the learned potential's, at the chemical potentials given, which are in the middle of any range that is left free, and against the pure element for any added atoms. That with no reservoir has each cell at the potentials that favour it least, of those that the two crystals allow. A relaxation has settled once its forces are under 0.12 eV/Å and the next step promises under 0.03 eV, or once they are under 0.35 eV/Å and two steps have gained under 0.03 eV.", "check_against_measurements": {"summary": "This method failed its comparison with measurements on such contacts. Against published electron barriers of 13 contacts on GaN and AlN, it was 1.16 eV off (root mean square), though studies of n-type and p-type layers differ by more than that among themselves. Within one study, the difference between two contacts was 1.00 eV off, which is worse than the 0.42 eV of predicting none. AlGaN₂, BN, most compounds and interface energies are unchecked. That comparison came before the search was made to favour stoichiometric faces, and a rerun of most of its cases was still worse than predicting none. The calculated gaps of GaN and AlN are 3.15 and 5.61 eV, against a measured 3.43 (Liu et al., MRS Proceedings) and 6.02 (Physical Review B 82, 075208, 2010). So these values are this method's, and aren't known to be a real contact's.", "properties": {}}, "notes": ["on this polar face the barrier is rough, as the potential's slope in the semiconductor's middle is followed in a straight line to the face", "every interface is clean and at 0 K; the search lets the outer 3 to 4 Å of each crystal mix, which for a reactive metal can take up most or all of the contact, as that may be only 11 Å thick", "the search is short and can miss the lowest arrangement, and the barriers have no image lowering or band bending", "the k-mesh is shifted to leave out the zone's centre, so states at a band's very edge aren't sampled; a negative barrier means that the Fermi level lies in the band, and its size is rough", "VASP supplied the band edges' small steps from the k-mesh to the true extrema, and the spin–orbit shift", "in choosing the cells, any more or less N than a stoichiometric face has was priced at whichever end of the semiconductor's range of chemical potentials favours it least", "the search could add or remove outer atoms, so the element that meets the contact needn't be the one that usually ends this face"], "caution": "Some of these results are doubtful; see the notes after them.", "electron_barrier_eV": 2.09, "hole_barrier_eV": 1.06, "hse06_band_gap_eV": 3.15, "interface_energy_J_per_m2": -1.4, "interface_energy_with_no_reservoir_J_per_m2": 0.77, "values_are": "means over the cells", "cells_without_a_result": 0, "barrier_standard_error_eV": 0.27, "barrier_standard_error_is": "from the 0.27 eV by which such a contact's cells usually scatter", "chemical_potentials_against_the_elements_eV": {"Ga": -0.65, "N": -0.65, "Ti": -0.65, "Si": -1.95, "C": -0.97}, "cells": [{"contact_face": "(0001)", "contact_strains_percent": [4.0, 4.0], "area_angstrom2": 26.4, "formula": "C12Ga24N26Si3Ti18", "electron_barrier_eV": 2.09, "hole_barrier_eV": 1.06, "interface_energy_J_per_m2": -1.4, "rough_electron_barrier_at_the_opposite_face_eV": 0.04, "k_mesh": [6, 6, 1], "largest_force_eV_per_angstrom": 0.114, "relaxation_settled": true, "thickest_mixed_layer_angstrom": 0.0, "contact_atoms": 33, "contact_atoms_over_3.6_angstrom_from_the_semiconductors": 19, "structure_from_the_learned_potential": {"lattice_angstrom": [[0.0, 5.523, 0.0], [-4.783, -2.761, 0.0], [-0.013, -1.843, 37.127]], "species": ["Ti", "Ti", "Ti", "C", "C", "C", "Ti", "Ti", "Ti", "N", "N", "N", "Ga", "Ga", "Ga", "N", "N", "N", "Ga", "Ga", "Ga", "N", "N", "N", "Ga", "Ga", "Ga", "N", "N", "N", "Ga", "Ga", "Ga", "N", "N", "N", "Ga", "Ga", "Ga", "N", "N", "N", "Ga", "Ga", "Ga", "N", "N", "N", "Ga", "Ga", "Ga", "N", "N", "N", "Ga", "Ga", "Ga", "N", "N", "Ti", "Ti", "Ti", "C", "C", "C", "Ti", "Ti", "Ti", "C", "C", "C", "Ti", "Ti", "Ti", "Si", "Si", "Si", "Ti", "Ti", "Ti", "C", "C", "C"], "cartesian_positions_angstrom": [[0.007, 1.834, -14.979], [-3.182, 1.834, -14.979], [-1.588, 4.595, -14.979], [-3.182, 3.674, -13.63], [-1.587, 0.913, -13.63], [0.007, 3.674, -13.63], [-1.587, 2.754, -12.684], [-3.182, -0.007, -12.684], [0.007, 5.516, -12.684], [-3.183, 0.001, -10.694], [-1.589, 2.762, -10.694], [-4.778, -2.76, -10.694], [-4.778, -0.92, -10.033], [-3.184, 1.842, -10.033], [-1.589, 4.603, -10.033], [-3.185, 1.842, -8.11], [-1.591, -0.919, -8.11], [0.003, 1.842, -8.11], [-3.185, 0.002, -7.451], [-1.591, 2.763, -7.451], [-4.78, -2.759, -7.451], [-3.187, 0.0, -5.515], [0.001, 0.0, -5.515], [-1.593, 2.762, -5.515], [0.002, 1.842, -4.861], [-1.592, -0.919, -4.861], [-3.187, 1.842, -4.861], [0.0, 1.841, -2.917], [-1.594, -0.92, -2.917], [-3.188, 1.841, -2.917], [-3.188, 0.0, -2.277], [0.0, 0.0, -2.277], [-1.594, 2.761, -2.277], [-3.188, 0.0, -0.32], [0.0, 0.0, -0.32], [-1.594, 2.761, -0.32], [0.0, 1.841, 0.32], [-1.594, -0.92, 0.32], [-3.188, 1.841, 0.32], [0.0, 1.841, 2.277], [-1.594, -0.92, 2.277], [-3.188, 1.841, 2.277], [-3.188, 0.0, 2.917], [0.0, 0.0, 2.917], [-1.594, 2.761, 2.917], [-3.19, -0.002, 4.885], [-0.0, -0.001, 4.885], [-1.596, 2.76, 4.902], [0.01, 1.834, 5.494], [-1.595, -0.907, 5.494], [-3.201, 1.833, 5.494], [-1.598, -0.911, 7.48], [-4.778, -0.927, 7.482], [-3.201, 1.834, 7.482], [-1.598, 2.76, 7.894], [-0.004, -0.0, 8.162], [-3.193, -0.001, 8.162], [-0.002, -0.002, 10.059], [-3.19, -0.006, 10.059], [-3.405, -1.72, 11.146], [-1.596, 0.668, 11.145], [-4.57, 1.04, 11.144], [-0.03, 1.851, 12.3], [-1.597, 4.564, 12.299], [-3.163, 1.852, 12.3], [-1.597, 2.758, 13.486], [-0.003, 5.517, 13.602], [-3.192, -0.005, 13.602], [-3.196, 3.677, 14.836], [0.002, 3.678, 14.836], [-1.597, 0.908, 14.837], [-1.597, 4.585, 15.912], [-3.181, 1.841, 15.911], [-0.012, 1.841, 15.911], [-3.197, -0.01, 17.876], [-0.007, 5.513, 17.876], [-1.602, 2.75, 17.878], [-1.601, -0.928, 19.842], [-3.195, 1.833, 19.843], [-0.006, 1.833, 19.843], [-3.195, 3.673, 20.924], [-0.006, 3.673, 20.924], [-1.601, 0.911, 20.924]]}, "structure_relaxed_in_r2scan": {"lattice_angstrom": [[0.0, 5.523, 0.0], [-4.783, -2.761, 0.0], [-0.001, -1.844, 37.044]], "species": ["Ti", "Ti", "Ti", "C", "C", "C", "Ti", "Ti", "Ti", "N", "N", "N", "Ga", "Ga", "Ga", "N", "N", "N", "Ga", "Ga", "Ga", "N", "N", "N", "Ga", "Ga", "Ga", "N", "N", "N", "Ga", "Ga", "Ga", "N", "N", "N", "Ga", "Ga", "Ga", "N", "N", "N", "Ga", "Ga", "Ga", "N", "N", "N", "Ga", "Ga", "Ga", "N", "N", "N", "Ga", "Ga", "Ga", "N", "N", "Ti", "Ti", "Ti", "C", "C", "C", "Ti", "Ti", "Ti", "C", "C", "C", "Ti", "Ti", "Ti", "Si", "Si", "Si", "Ti", "Ti", "Ti", "C", "C", "C"], "cartesian_positions_angstrom": [[-0.0, 1.839, -14.997], [-3.189, 1.84, -14.997], [-1.594, 4.6, -14.997], [-3.189, 3.68, -13.664], [-1.594, 0.919, -13.664], [-0.0, 3.68, -13.664], [-1.594, 2.76, -12.716], [-3.188, -0.002, -12.716], [0.001, 5.521, -12.716], [-3.188, -0.001, -10.696], [-1.593, 2.761, -10.696], [-4.782, -2.762, -10.696], [-4.782, -0.921, -10.048], [-3.188, 1.84, -10.048], [-1.594, 4.601, -10.048], [-3.188, 1.841, -8.105], [-1.594, -0.921, -8.105], [0.0, 1.841, -8.105], [-3.188, -0.0, -7.453], [-1.594, 2.761, -7.453], [-4.782, -2.762, -7.453], [-3.188, -0.0, -5.512], [0.0, -0.0, -5.512], [-1.594, 2.761, -5.512], [0.0, 1.841, -4.86], [-1.594, -0.92, -4.86], [-3.188, 1.841, -4.86], [0.0, 1.841, -2.917], [-1.594, -0.92, -2.917], [-3.188, 1.841, -2.917], [-3.188, 0.0, -2.277], [0.0, 0.0, -2.277], [-1.594, 2.761, -2.277], [-3.188, 0.0, -0.32], [0.0, 0.0, -0.32], [-1.594, 2.761, -0.32], [0.0, 1.841, 0.32], [-1.594, -0.92, 0.32], [-3.188, 1.841, 0.32], [0.0, 1.841, 2.277], [-1.594, -0.92, 2.277], [-3.188, 1.841, 2.277], [-3.188, 0.0, 2.917], [0.0, 0.0, 2.917], [-1.594, 2.761, 2.917], [-3.189, -0.002, 4.87], [0.001, -0.0, 4.87], [-1.595, 2.762, 4.85], [-0.013, 1.847, 5.51], [-1.594, -0.934, 5.51], [-3.176, 1.846, 5.51], [-1.595, -0.944, 7.454], [-4.803, -0.91, 7.454], [-3.169, 1.852, 7.454], [-1.595, 2.761, 8.258], [-0.0, -0.001, 8.045], [-3.189, -0.001, 8.045], [-0.001, -0.002, 9.972], [-3.19, -0.003, 9.972], [-3.361, -1.743, 10.98], [-1.593, 0.718, 10.979], [-4.609, 1.017, 10.978], [-0.015, 1.846, 12.179], [-1.596, 4.586, 12.181], [-3.178, 1.845, 12.181], [-1.596, 2.759, 13.341], [-0.002, 5.52, 13.444], [-3.19, -0.002, 13.444], [-3.196, 3.682, 14.7], [0.002, 3.68, 14.699], [-1.596, 0.914, 14.699], [-1.599, 4.591, 15.782], [-3.184, 1.845, 15.782], [-0.01, 1.842, 15.782], [-3.194, 0.022, 17.741], [-0.024, 5.504, 17.741], [-1.582, 2.754, 17.746], [-1.592, -0.928, 19.743], [-3.184, 1.835, 19.743], [0.005, 1.833, 19.742], [-3.187, 3.676, 20.805], [0.002, 3.675, 20.807], [-1.592, 0.915, 20.806]]}}], "notes_on_the_results": {"notes": ["a negative interface energy may mean that the two crystals gain by reacting, or may come from where a free chemical potential was put in its range. The barrier is that of the arrangements found, and another search could give a different one", "the search could add or remove atoms at the chemical potentials given, as if from a reservoir, and the interface energy includes what that gained; had the two crystals been their only source, with pure elements left over, the same cells would give 0.77 J/m², or less if those elements reacted in turn"]}, "run_times": ["structure search with the learned potential PET-MAD, 2 runs (83 to 198 atoms): 401 to 844 s each on 16 vCPUs (Intel Xeon).", "r²SCAN relaxation in our DFT code (83 atoms): 192 s on 16 vCPUs (Intel Xeon).", "r²SCAN single point in our DFT code (83 atoms): 231 s on 16 vCPUs (AMD EPYC)."]}